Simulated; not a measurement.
{"formula": "Ba2RhPtGa6", "space_group": "R-3m", "property": "orbital make-up of the electronic states", "method": {"name": "r²SCAN, with Löwdin's projections of the states", "program": "our DFT code", "known_error": "In our tests on 61 crystals, our DFT code and VASP agreed within 0.05 eV on a centre and 1 point on a share nine times in ten, but another choice of orbitals often changes a share by 10 to 60% of itself, and typically moves a centre by 0.1 eV, or by 0.3 for an early metal's d and 0.7 for a metal's p."}, "notes": ["Our DFT code projects the states on free atoms' orbitals, made orthogonal by Löwdin's method, and our own script averages over energy, so counts and shares are approximate.", "A shell's centre is the mean energy of the middle 80% of its filled states, over all its element's atoms, and its marks are the means around their 10% and 90% points. Its count includes its share of the bonds, so a formally empty shell has one too.", "Energies are from the Fermi level, and states are counted down to −12 eV, or −17 for Ba 5p, Ga 4s and Ga 4p. A shell may have gaps between its marks, so its centre is a mean and needn't be a level. Weight in a distant band can pull a mark far out, and the centre too.", "Densities of states are of both spins, and are converged to about 5%, except beside narrow peaks and in dips. Those at the Fermi level are averaged over about 0.1 eV, so beside a steep edge they take in its tail.", "The rest of the states lies in shells that aren't named, such as most elements' outer s, or in no orbital, as between the atoms. Most metals' empty p shells aren't projected on, so their neighbours' counts and shares take in part of that weight.", "The empty d shell of Ba is projected on for the shares, and not for the counts.", "The d shell of Ba is wide enough to take in part of the neighbours' states, so its weight at the Fermi level can be too high.", "These states are calculated without spin–orbit coupling, which would split Ba 5p and Pt 5d."], "structure": {"cell": {"a": 6.575, "c": 17.759}, "sites": [["Ba", "6c", 0, 0, 0.2062], ["Rh", "3a", 0, 0, 0], ["Pt", "3b", 0, 0, 0.5], ["Ga", "18h", 0.1347, 0.8653, 0.6158]], "relaxed_in": "r²SCAN", "starting_structure": "a calculated one from the Alexandria database"}, "values": {"filled_shells": {"Ba 5p": {"electrons_per_atom": 5.9, "centre_eV": -13.91, "lower_mark_eV": -14.2, "upper_mark_eV": -13.2}, "Rh 4d": {"electrons_per_atom": 8.4, "centre_eV": -2.94, "lower_mark_eV": -4.9, "upper_mark_eV": -1.1}, "Pt 5d": {"electrons_per_atom": 9.0, "centre_eV": -3.69, "lower_mark_eV": -5.4, "upper_mark_eV": -2.1}, "Ga 4s": {"electrons_per_atom": 1.2, "centre_eV": -6.52, "lower_mark_eV": -9.4, "upper_mark_eV": -2.5}, "Ga 4p": {"electrons_per_atom": 2.3, "centre_eV": -3.16, "lower_mark_eV": -8.4, "upper_mark_eV": -0.5}}, "states_at_the_fermi_level_per_eV_per_atom": 0.37, "mean_states_per_eV_per_atom_in_ranges_from_the_fermi_level": {"−1.5 to 0 eV": 0.48, "−0.3 to 0 eV": 0.4, "0 to 0.3 eV": 0.29, "0 to 1.5 eV": 0.32}, "shares_at_the_fermi_level_percent": {"Ga 4p": 56, "Rh 4d": 14, "Ba 5d": 14, "Pt 5d": 5, "Ga 4s": 5, "the rest": 6}, "states_at_the_fermi_level_per_eV_per_atom_of_its_element": {"Ba 5d": 0.26, "Rh 4d": 0.53, "Pt 5d": 0.18, "Ga 4s": 0.029, "Ga 4p": 0.34}}, "ground_state": {"method": "r²SCAN", "program": "our DFT code", "energy_above_hull_meV_per_atom": 28, "magnetic_order": "none"}, "notes_on_the_results": {"notes": ["Within 1.5 eV of the Fermi level the density of states, per eV and atom and averaged over about 0.1 eV, is highest (0.69) at −0.55 eV. It stays above half of that from −0.83 to −0.12 eV. Within 1.5 eV of the Fermi level it is lowest (0.17) at +0.30 eV."]}, "run_times": {"this_property": ["Our DFT code, r²SCAN single point with density of states, 2 runs (10 atoms, 7×7×7 k-mesh, 12×12×12 k-mesh for the density of states): 21 to 24 s each on 16 vCPUs (AMD EPYC).", "Of these, the runs added for the analysis of the shells (methods run: r²SCAN) used 6.4 vCPU-minutes.", "Of these, the runs added for the analysis of the Fermi level (methods run: r²SCAN) used 5.6 vCPU-minutes.", "A calculation may also rest on runs that weren't added for it."]}}